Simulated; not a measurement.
{"formula": "Y2CoGe2", "space_group": "C2/m", "property": "magnetic ground state among collinear orders", "method": {"name": "r²SCAN", "program": "dft", "known_error": "On metals of V to Ni other than oxides and halides in our tests, it told rightly whether a magnet has a net moment or is an antiferromagnet in 82 of 96, made strong magnets' net moments 14% too large on average, and gave moments to 13 of 22 that have no magnetic order. Its competing phases and elements may have used any of our builds. Put on one zero, their energies agreed within 0.13 meV per atom in nine of ten, but about one magnetic run in fifty ended in another state."}, "notes": ["The moments are spins alone, and a site's is that within a sphere whose radius is about 0.4 of its atom's shortest bond.", "A label such as Y1 counts that element's sites, in the structure's order.", "Moments that are too large can reverse the polarisation's sign, as they do in iron.", "r²SCAN puts the magnetic metals Cr, Fe and Co too low in energy beside many of their compounds, so one that has been made can seem unstable, most of all where that element is among its competing phases.", "In our tests r²SCAN made most magnetic metals' net moments too large, a few by over half. A weak moment can be several times too large, and even a large one may not be real."], "caution": "Some of these results are doubtful; see the notes after them.", "values": {"magnetic_order": "ferromagnetic", "kind_of_order_is_decided_in_this_method": true, "net_moment_μB_per_formula_unit": 0.49, "magnetisation_T": 0.057, "site_moments_μB": {"Y1": -0.08, "Y2": -0.18, "Co": 1.2}, "spin_polarisation_at_fermi_level_percent": -59, "list_of_orders": [{"order": "parallel spins", "energy_meV_per_magnetic_atom": 0}, {"order": "spins opposed in none of the Co–Co pairs at 3.22 Å, all at 5.03 Å and all at 6.73 Å", "energy_meV_per_magnetic_atom": 9.5}, {"order": "spins opposed in none of the Co–Co pairs at 3.22 Å, all at 5.03 Å and none at 6.73 Å", "energy_meV_per_magnetic_atom": 10.5}, {"order": "spins opposed in none of the Co–Co pairs at 3.22 Å, none at 5.03 Å and all at 6.73 Å", "energy_meV_per_magnetic_atom": 11.3}, {"order": "spins opposed in all of the Co–Co pairs at 3.22 Å, all at 5.03 Å and none at 6.73 Å", "energy_meV_per_magnetic_atom": 45}]}, "structure": {"cell": {"a": 10.502, "b": 4.217, "c": 10.232, "beta": 118.97}, "sites": [["Y", "4i", 0.0044, 0, 0.3311], ["Y", "4i", 0.1856, 0, 0.1035], ["Co", "4i", 0.2738, 0, 0.6287], ["Ge", "4i", 0.3468, 0, 0.431], ["Ge", "4i", 0.4908, 0, 0.1277]], "relaxed_in": "r²SCAN", "starting_structure": "a calculated one, made by putting other elements into a structure from the Materials Project or the Crystallography Open Database and relaxing it with the learned potential PET-OMat"}, "ground_state": {"method": "r²SCAN", "program": "dft", "energy_above_hull_meV_per_atom": 16}, "notes_on_the_results": {"notes": ["By their coarse meshes of k-points, the list's energies can be several meV off.", "The polarisation is averaged over about 0.1 eV, and is negative since it favours the minority spin.", "This is the lowest state found from 14 collinear starts. The list's distances and energies, per Co, are from rougher runs with fewer k-points, on the structure relaxed from parallel spins. With the two compared states relaxed and with the full k-points, the best other state (spins opposed in none of the pairs at 3.22 Å, all at 5.03 Å and none at 6.73 Å) lies 5.4 meV per Co higher. The list leaves out further states, from +15.7 up."]}}